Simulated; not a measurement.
{"formula": "Na2SO4", "space_group": "Cmcm", "property": "orbital make-up of the electronic states", "method": {"name": "r²SCAN, with Löwdin's projections of the states", "program": "our DFT code", "known_error": "In our tests on 61 crystals, our DFT code and VASP agreed within 0.05 eV on a centre and 1 point on a share nine times in ten, but another choice of orbitals often changes a share by 10 to 60% of itself, and typically moves a centre by 0.1 eV, or by 0.3 for an early metal's d and 0.7 for a metal's p."}, "notes": ["Our DFT code projects the states on free atoms' orbitals, made orthogonal by Löwdin's method, and our own script averages over energy, so counts and shares are approximate.", "A shell's centre is the mean energy of the middle 80% of its filled states, over all its element's atoms, and its marks are the means around their 10% and 90% points. Its count includes its share of the bonds, so a formally empty shell has one too.", "What a shell has below the lowest energy that is counted, as in the 2s bands of N, O and F, is left out, so its count can be short.", "Energies are from the valence-band top, and states are counted down to −12 eV. A shell may have gaps between its marks, so its centre is a mean and needn't be a level. Weight in a distant band can pull a mark far out, and the centre too.", "The shares of the highest filled and the lowest empty state are means over any states that are degenerate with them. Those within 0.3 eV can differ, since a flatter band nearby can outweigh that state.", "The remaining notes are on the crystal's structure and ground state.", "The gap in r²SCAN is typically 20 to 30% too narrow, by our tests."], "caution": "Some of these results are doubtful; see the notes after them.", "values": {"filled_shells": {"S 3p": {"electrons_per_atom": 1.2, "centre_eV": -6.0, "lower_mark_eV": -6.2, "upper_mark_eV": -4.5}, "O 2p": {"electrons_per_atom": 5.0, "centre_eV": -2.66, "lower_mark_eV": -6.4, "upper_mark_eV": -0.4}}, "shares_within_0.3_eV_of_the_valence_band_top_percent": {"O 2p": 99, "the rest": 1}, "shares_within_0.3_eV_of_the_conduction_band_bottom_percent": {"O 2p": 3, "the rest": 97}, "shares_of_the_highest_filled_state_percent": {"O 2p": 99, "the rest": 1}, "shares_of_the_lowest_empty_state_percent": {"O 2p": 1, "the rest": 99}}, "structure": {"cell": {"a": 5.599, "b": 8.876, "c": 6.934}, "sites": [["Na", "4a", 0, 0, 0], ["Na", "4c", 0, 0.3112, 0.25], ["S", "4c", 0, 0.65, 0.25], ["O", "8f", 0, 0.2541, 0.5767], ["O", "8g", 0.216, 0.5517, 0.25]], "relaxed_in": "r²SCAN", "starting_structure": "a measured one from the Crystallography Open Database"}, "ground_state": {"method": "r²SCAN", "program": "our DFT code", "energy_above_hull_meV_per_atom": 0, "magnetic_order": "none"}, "notes_on_the_results": {"notes": ["The rest of the states lies in shells that aren't named, such as most elements' outer s, or in no orbital, as between the atoms. At the conduction-band bottom it is so large that the named shells are a poor description. Most metals' empty p shells aren't projected on, so their neighbours' counts and shares take in part of that weight."]}, "run_times": {"this_property": ["Our DFT code, r²SCAN single point with density of states (14 atoms, 144 k-points, 1,152-point k-mesh for the density of states): 13 s on 16 vCPUs (AMD EPYC)."]}}